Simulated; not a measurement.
{"formula": "Sr2PtAg2", "space_group": "Cmcm", "property": "electric field gradients and quadrupole couplings", "method": {"name": "r²SCAN", "program": "dft", "known_error": "These runs use's own PAW data, which differ from the ground state's."}, "notes": ["The gradients are for atoms at rest. Vzz is the tensor's principal value of largest size. A coupling is the size of eQVzz/h, for the isotope's tabulated quadrupole moment Q (Stone, IAEA, INDC(NDS)-0833, 2021). A site's number counts its element's sites in the structure's order.", "Spin–orbit coupling is left out, which can move the gradients at and beside Pt. In our tests it moved some heavy elements' by next to nothing, and Bi's in Bi₂Se₃ by over half.", "We haven't compared a gradient at Pt with measurement, so the known error doesn't cover it."], "caution": "Some of these results are doubtful; see the notes after them.", "structure": {"cell": {"a": 4.414, "b": 14.557, "c": 8.308}, "sites": [["Sr", "8f", 0, 0.1332, 0.0109], ["Pt", "4c", 0, 0.6978, 0.25], ["Ag", "4c", 0, 0.3145, 0.25], ["Ag", "4c", 0, 0.5072, 0.25]], "relaxed_in": "r²SCAN", "starting_structure": "a calculated one from the Alexandria database"}, "values": {"sites": {"Sr": {"Vzz_1e21_V_per_m2": 5.51, "asymmetry": 0.56, "isotope": "87Sr", "quadrupole_coupling_size_MHz": 40.7, "highest_NQR_line_MHz": 6.6}, "Pt": {"Vzz_1e21_V_per_m2": 24.4, "asymmetry": 0.56, "Vzz_axis": "along c"}, "Ag1": {"Vzz_1e21_V_per_m2": 13.5, "asymmetry": 0.19}, "Ag2": {"Vzz_1e21_V_per_m2": -12.9, "asymmetry": 0.01}}}, "ground_state": {"method": "r²SCAN", "program": "dft", "energy_above_hull_meV_per_atom": 47, "magnetic_order": "none"}, "notes_on_the_results": {"notes": ["By Löwdin's projections in the DFT code, Pt's d orbitals hold 9.25 electrons, and dxy + dx²−y² − (dxz + dyz)/2 − dz² is −0.01, with z along the axis of Vzz. These counts move charge from anions to cations, so they compare only between sites with like neighbours, and to about 0.03 electron. A positive imbalance makes Vzz more positive, but uneven p orbitals, which aren't counted, often outweigh it.", "The gradient at Pt is what is left of large parts that cancel.", "At Sr, Ag1 and Ag2, a coarser mesh of k-points may change the gradient by up to a quarter, or by 0.04 × 10²¹ V/m² where it is small."]}, "run_times": {"this_property": ["r²SCAN single point with electric field gradients (10 atoms, 1,470 k-points): 2.6 min on 4 vCPUs (Intel Xeon).", "r²SCAN single point with electric field gradients on a coarser k-mesh as a check (10 atoms, 750 k-points): 2.3 min on 4 vCPUs (Intel Xeon).", "r²SCAN single point (10 atoms, 400 k-points): 21 s on 16 vCPUs (AMD EPYC).", "Together these used 25 vCPU-minutes."]}}